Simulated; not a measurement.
{"formula": "Y2V3O9", "space_group": "P2_1", "property": "magnetic ground state among collinear orders", "method": {"name": "r²SCAN+U (U = 1 eV on V)", "program": "dft", "known_error": "On oxides and halides with a U in our tests, it told rightly whether a magnet has a net moment or is an antiferromagnet in 158 of 184, missed measured ordered moments by 0.3 μB on average, and gave an order to 10 of 11 that really have none. Its competing phases and elements may have used any of our builds. Put on one zero, their energies agreed within 0.13 meV per atom in nine of ten, but about one magnetic run in fifty ended in another state."}, "notes": ["The moments are spins alone, and a site's is that within a sphere whose radius is about 0.4 of its atom's shortest bond.", "A label such as V6 counts that element's sites, in the structure's order.", "A U can give moments to a compound with one d electron that really has none, as it does the metal SrVO₃, and VO₂, whose ions really pair.", "With a U, an order of the d orbitals can distort a crystal far more than it really does."], "caution": "Some of these results are doubtful; see the notes after them.", "structure": {"cell": {"a": 5.218, "b": 16.157, "c": 7.564, "beta": 90.01}, "sites": [["Y", "2a", 0.2268, 0, 0.0034], ["Y", "2a", 0.2452, 0.3288, 0.9977], ["Y", "2a", 0.258, 0.0311, 0.5042], ["Y", "2a", 0.2692, 0.7056, 0.5002], ["V", "2a", 0.2345, 0.1797, 0.2459], ["V", "2a", 0.2446, 0.8478, 0.2546], ["V", "2a", 0.2518, 0.5131, 0.7271], ["V", "2a", 0.2557, 0.1819, 0.7582], ["V", "2a", 0.2568, 0.8522, 0.7415], ["V", "2a", 0.2599, 0.518, 0.2268], ["O", "2a", 0.009, 0.7546, 0.7789], ["O", "2a", 0.0313, 0.7609, 0.2143], ["O", "2a", 0.0446, 0.4187, 0.1862], ["O", "2a", 0.0534, 0.0792, 0.2245], ["O", "2a", 0.0555, 0.4225, 0.8186], ["O", "2a", 0.0606, 0.0756, 0.7742], ["O", "2a", 0.1476, 0.1716, 0.506], ["O", "2a", 0.1812, 0.505, 0.5046], ["O", "2a", 0.187, 0.8495, 0.5012], ["O", "2a", 0.3054, 0.181, 0.9906], ["O", "2a", 0.3346, 0.5286, 0.0053], ["O", "2a", 0.3442, 0.8625, 0.003], ["O", "2a", 0.4274, 0.9541, 0.2759], ["O", "2a", 0.4358, 0.9531, 0.7222], ["O", "2a", 0.457, 0.6124, 0.3192], ["O", "2a", 0.4693, 0.2766, 0.7133], ["O", "2a", 0.4698, 0.6141, 0.6872], ["O", "2a", 0.4905, 0.2777, 0.2725]], "relaxed_in": "r²SCAN+U (U = 1 eV on V)", "starting_structure": "a calculated one from the Materials Project"}, "values": {"magnetic_order": "ferromagnetic", "kind_of_order_is_decided_in_this_method": true, "net_moment_μB_per_formula_unit": 3.0, "magnetisation_T": 0.22, "site_moments_μB": {"V6": 0.75, "V3": 0.75, "V2": 0.82, "V4": 0.8, "V1": 0.79, "V5": 0.75, "O9": -0.04, "O10": -0.06, "O8": -0.06, "O11": -0.06, "O2": -0.04, "O1": -0.08, "O18": -0.04}, "list_of_orders": [{"order": "parallel spins", "energy_meV_per_magnetic_atom": 0}, {"order": "spins opposed in all of the V4–V6 pairs at 3.66 Å, none of the V2–V5 pairs at 3.68 Å, none of the V5–V6 pairs at 3.69 Å and none of the V1–V3 pairs at 3.70 Å", "energy_meV_per_magnetic_atom": 1.4}, {"order": "spins opposed in all of the V4–V6 pairs at 3.66 Å, none of the V2–V5 pairs at 3.68 Å, all of the V5–V6 pairs at 3.69 Å and all of the V1–V3 pairs at 3.70 Å", "energy_meV_per_magnetic_atom": 1.7}, {"order": "spins opposed in all of the V4–V6 pairs at 3.66 Å, all of the V2–V5 pairs at 3.68 Å, all of the V5–V6 pairs at 3.69 Å and all of the V1–V3 pairs at 3.70 Å", "energy_meV_per_magnetic_atom": 31}]}, "ground_state": {"method": "r²SCAN+U", "program": "dft", "energy_above_hull_meV_per_atom": 108}, "notes_on_the_results": {"notes": ["By their coarse meshes of k-points, the list's energies can be several meV off.", "The crystal's relaxation began in space group P2_12_12_1 with 56 atoms in the primitive cell, and didn't keep that symmetry.", "The pairs that O bridges at over 140° are V–O–V at 3.68 to 3.88 Å (148 to 168°).", "This is the lowest state found from 53 collinear starts. The list's distances and energies, per V, are from rougher runs with fewer k-points, on the structure relaxed from parallel spins. With the two compared states relaxed and with the full k-points, the best other state of short period (spins opposed in all of the V4–V6 pairs at 3.66 Å, none of V2–V5 at 3.68 Å, all of V5–V6 at 3.69 Å and none of V1–V3 at 3.70 Å) lies 1.5 meV per V higher. An order that turns over less often, as with two layers up and two down, or unevenly, as with one spin in four, lies closer to parallel spins, at +1.0 meV per V with the full k-points, but isn't counted as the best other state. At least one more order whose period is longer than the shortest in its direction lies closer too, and isn't counted either. The list leaves out further states, from +2.0 up.", "The electrons with a U may settle in several states, and this is the lowest that a search found in this cell. The orbitals with a U have less symmetry than the starting structure, and the atoms were free to follow."]}}